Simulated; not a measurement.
{"fragment": "Ru(Me-amd)", "formula": "RuC4H9N2", "covered_by": "O*, 18 in the cell, or 13.3 a nm²", "abbreviations": {"Me-amd": "N,N'-dimethylacetamidinate, C4H9N2"}, "face": "Ru(10-15)", "about": "Part of a network of reactions for the thermal atomic layer deposition of Ru on itself. The slab was cut from the crystal at rev-vdW-DF2's lattice (a = 2.711, c = 4.276 Å), and is 7.2 Å thick, with its lowest 50% of atoms held. It has narrow (0001) terraces, between steps of both close-packed sorts. In rev-vdW-DF2's tests of this slab with Cl, CO and an adatom, a finer k-mesh than the energies' moved an energy of adsorption by up to 0.01 eV (0.6%), a wider cell (where the site was the same) by 0.01 eV (0.6%), and more held layers by 0.13 eV (7.0%), where the percentages are of those energies' mean size.", "method": "Plane-wave PAW DFT in our DFT code. rev-vdW-DF2 made the structures and vibrations, from starts that learned potentials proposed, and r²SCAN+rVV10, optB88-vdW and RPBE are single points on those structures. optB88-vdW is close kin to rev-vdW-DF2, so their agreement shows little. RPBE has no dispersion, so it binds large fragments too weakly, to the slab and to each other. A star marks what is adsorbed. Energies are electronic, with no zero-point energy unless they say so. PET-MAD ran with D3 dispersion. The slab is Ru80, with its lowest 40 atoms held, in a cell of 1.35 nm² by 27.5 Å, with a dipole correction. Its k-mesh is 2×2 shifted for structures and 3×3 for energies, which are extrapolated from a Gaussian smearing of 0.2 eV. Each energy had a search for lower electronic states. rev-vdW-DF2's also tested for a magnet, and the other methods have spin only where it found one. In a bond or a structure the slab's atoms are marked (s) and the layer's (l), and z is from the slab's highest atom under the layer alone. Atoms count as bonded within 1.22 times the sum of their covalent radii plus 0.1 Å, and hollows of different stacking aren't told apart. Wavenumbers are with the slab held still, so by the reduced mass the stretch of a bond to one of its atoms is too low, by up to about half where that atom is much the lighter. The layer is held still too, so the stretch of a heavy atom's bond to one of its light atoms can be several times too low. The layer's copies are spectators, and whatever the equation names is added to them. Every structure has that same count, which stay whole on the slab but are arranged anew, and its energy is taken against the layer alone, as its own search arranged it, which needn't be the lowest way. What is added can squeeze the spectators into the rest of a small cell, which can cost more than on a wide face at this coverage. Only a metal atom that is added, bare or in a complex, may bond to spectators, and not if one of its ligands is their like. Any other bond to one counts as another species, and so as another step. Whether such a layer would form, or last at a process's temperature, isn't tested here.", "the_layer_alone_in_rev-vdW-DF2": {"copies_by_their_bonds": {"O to 3 Ru": 13, "O to 2 Ru": 5}}, "known_errors": ["Against 9 binding energies of H, O and small molecules on Ru, Rh and Ir, derived from measurements, the mean absolute error was 0.33 eV (29% of the mean size) in rev-vdW-DF2, 0.49 (43%) in r²SCAN+rVV10, 0.33 (29%) in optB88-vdW and 0.29 (25%) in RPBE. In rev-vdW-DF2, all of them were too strong. RPBE's error is mostly that of NH₃ and two alkanes, which it binds too weakly or not at all. In rev-vdW-DF2, 7 differences between them of over 0.2 eV (0.61 on average) were 25% off, and 100% had the right sign. So rev-vdW-DF2 missed our pass mark (0.2 eV and 25%, with differences under 50% off and 85% right in sign). Trends between faces are barely tested. No measured case had a halogen, a precursor or a large ligand, or was on Mo or a compound.", "In all 26 whole reactions that were checked against tabulated enthalpies (of metal halides, carbonyls and RuO₄), all four methods put the way from the gaseous precursor to the film too far uphill, by a mean 1.6 to 1.9 eV a molecule (47% to 57% of the mean size). Their spread doesn't show this error, and how it's shared among the steps is unknown.", "That check is of clean faces. Among spectators only two values were checked, water's binding among O on Ru and CO's barrier to burning among O on Rh (with 0.44 of a layer, against the measured 0.5), and the mean absolute error was 0.18 eV (20% of the mean size) in rev-vdW-DF2, 0.33 (37%) in r²SCAN+rVV10, 0.18 (21%) in optB88-vdW and 0.27 (30%) in RPBE. These are too few for a pass.", "A lower arrangement may exist. A fragment that is no step's reactant has seldom had such a start.", "Of 161 random states and tops on covered faces, a search twice as long from another seed found one lower by over 0.1 eV for 29 (18%), by 1.12 eV at most, and only a higher one for 25. It found one for 1 of the 2 that had none.", "In 14 random cases with no spin in the narrower cells, VASP's r²SCAN+rVV10 gave the saddles' heights over their two ends within 0.008 eV of this program's on average (1.0% of their mean size), and 0.04 eV at worst."], "search": "The learned potential PET-MAD relaxed 64 starts, and then 32 changes to the lowest. Some were set aside, as two spectators came within bonding distance (4 starts); a spectator rose out of contact with the slab (1 start). Another learned potential relaxed the lowest again. DFT relaxed 5 of the proposed structures.", "reaction": "Ru(solid) + 4 CH4(g) + 2 NH3(g) → Ru(Me-amd)* + 6.5 H2(g)", "its_energy_eV": {"covered": {"rev-vdW-DF2": 4.26, "r²SCAN+rVV10": 4.68, "optB88-vdW": 3.99, "RPBE": 6.52, "range": "2.53 eV, 52% of their mean size (0.69 eV without RPBE)", "signs": "agree"}, "clean": {"rev-vdW-DF2": 2.5, "r²SCAN+rVV10": 2.82, "optB88-vdW": 2.37, "RPBE": 4.56}}, "rise_from_the_clean_face_eV": {"rev-vdW-DF2": 1.76, "r²SCAN+rVV10": 1.85, "optB88-vdW": 1.62, "RPBE": 1.96, "range": "0.34 eV, 19% of their mean size (0.23 eV without RPBE)", "signs": "agree"}, "in_rev-vdW-DF2": {"bonded": "Ru to 5 Ru; Ru to a spectator's O", "bonded_on_the_clean_face": "Ru to 5 Ru; N to 1 Ru (×2)", "bonds_to_the_slab_Å": {"Ru1–Ru(s)": [2.68, 2.69, 2.74, 2.81, 2.92]}, "own_bonds_Å": {"Ru1–N6": 2.15, "C2–N6": 1.44, "N6–C7": 1.3, "C7–C8": 1.49, "Ru1–N12": 2.0, "C7–N12": 1.37, "N12–C13": 1.45}, "bader_charge_e": 0.99, "bader_charges_e": {"Ru1": 0.93, "C2": 0.37, "N6": -1.1, "C7": 1.05, "C8": 0.02, "N12": -1.03, "C13": 0.36}, "work_function_eV": {"the_layer_alone": 6.83, "with_it": 5.23}, "wavenumbers_cm-1": "41 52 93 105 118 123 142 151 172 181 216 243 254 282 303 374 524 545 583 788 911 1008 1044 1057 1066 1104 1126 1193 1333 1359 1383 1400 1410 1419 1423 1429 1436 1440 1612 2921 2926 2955 2984 2988 3010 3025 3039 3058", "to_the_nearest_spectators_Å": ["Ru1–O(l) 1.83", "H15–O(l) 2.59", "H15–O(l) 2.65"], "structure_Å": "Ru1 0.00 0.00 0.75; C2 -1.56 -1.90 3.06; H3 -1.22 -1.94 4.10; H4 -2.65 -2.03 3.01; H5 -1.10 -2.73 2.51; N6 -1.17 -0.65 2.43; C7 -1.25 0.55 2.92; C8 -1.98 0.99 4.14; H9 -2.65 1.82 3.89; H10 -2.58 0.16 4.54; H11 -1.28 1.33 4.92; N12 -0.56 1.38 2.08; C13 -0.30 2.77 2.40; H14 -1.08 3.42 1.97; H15 0.67 3.08 1.99; H16 -0.27 2.91 3.49; Ru(s) -0.13 1.13 -1.69; Ru(s) 0.16 -1.50 -1.74; Ru(s) -2.12 -0.39 -0.94; Ru(s) 2.05 1.40 -0.26; Ru(s) 2.33 -1.26 -0.18; O(l) 1.13 -1.32 1.33; O(l) 2.91 2.88 0.71; O(l) 1.54 5.43 1.14"}, "notes": ["Ru(Me-amd)* is bound differently on the clean face (Ru to 5 Ru; N to 1 Ru (×2)), so the two faces' values are of unlike states."], "run_times": ["a search for a fragment's layers with the learned potential PET-MAD (112 atoms): 3,385 s on 16 vCPUs (AMD EPYC).", "anneals by molecular dynamics, and relaxations with a learned potential, and not DFT (98 atoms): 121 s on one shared H100.", "relaxations with a learned potential, and not DFT, 2 runs (98 to 114 atoms): 1 to 2 s each on one shared H100.", "rev-vdW-DF2 relaxation of a slab in our DFT code, 10 runs (98 to 114 atoms): 94 to 1,973 s each on 16 vCPUs (AMD EPYC, Intel Xeon).", "rev-vdW-DF2 single point on a slab in our DFT code, with a search for lower electronic states, 5 runs (98 to 114 atoms): 64 to 3,106 s each on 16 vCPUs (AMD EPYC, Intel Xeon).", "a search for a fragment's poses with the learned potential PET-MAD (96 atoms): 1,435 s on 16 vCPUs (Intel Xeon).", "a search for a fragment's poses among spectators with the learned potential PET-MAD (114 atoms): 583 s on 16 vCPUs (AMD EPYC).", "r²SCAN+rVV10 single point on a slab in our DFT code, with a search for lower electronic states, 2 runs (98 to 114 atoms): 331 to 877 s each on 16 vCPUs (AMD EPYC, Intel Xeon).", "optB88-vdW single point on a slab in our DFT code, with a search for lower electronic states, 2 runs (98 to 114 atoms): 119 to 284 s each on 16 vCPUs (AMD EPYC, Intel Xeon).", "RPBE single point on a slab in our DFT code, with a search for lower electronic states, 2 runs (98 to 114 atoms): 108 to 134 s each on 16 vCPUs (AMD EPYC, Intel Xeon).", "rev-vdW-DF2 force constants of an adsorbate by finite differences in our DFT code, 3 runs (114 atoms): 1,522 to 1,845 s each on 16 vCPUs (AMD EPYC, Intel Xeon)."]}